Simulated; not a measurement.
{"formula": "GaH2P3O10", "space_group": "P2_1/c", "property": "orbital make-up of the electronic states", "method": {"name": "r²SCAN, with Löwdin's projections of the states", "program": "our DFT code", "known_error": "In our tests on 61 crystals, our DFT code and VASP agreed within 0.05 eV on a centre and 1 point on a share nine times in ten, but another choice of orbitals often changes a share by 10 to 60% of itself, and typically moves a centre by 0.1 eV, or by 0.3 for an early metal's d and 0.7 for a metal's p."}, "notes": ["Our DFT code projects the states on free atoms' orbitals, made orthogonal by Löwdin's method, and our own script averages over energy, so counts and shares are approximate.", "A shell's centre is the mean energy of the middle 80% of its filled states, over all its element's atoms, and its marks are the means around their 10% and 90% points. Its count includes its share of the bonds, so a formally empty shell has one too.", "What a shell has below the lowest energy that is counted, as in the 2s bands of N, O and F, is left out, so its count can be short.", "Energies are from the valence-band top, and states are counted down to −12 eV, or −17 for Ga 4s. A shell may have gaps between its marks, so its centre is a mean and needn't be a level. Weight in a distant band can pull a mark far out, and the centre too.", "The shares of the highest filled and the lowest empty state are means over any states that are degenerate with them. Those within 0.3 eV can differ, since a flatter band nearby can outweigh that state.", "The remaining notes are on the crystal's structure and ground state.", "The gap in r²SCAN is typically 20 to 30% too narrow, by our tests."], "caution": "Some of these results are doubtful; see the notes after them.", "values": {"filled_shells": {"Ga 4s": {"electrons_per_atom": 0.5, "centre_eV": -7.28, "lower_mark_eV": -9.1, "upper_mark_eV": -4.0}, "Ga 4p": {"electrons_per_atom": 0.8, "centre_eV": -5.05, "lower_mark_eV": -7.0, "upper_mark_eV": -2.1}, "H 1s": {"electrons_per_atom": 0.4, "centre_eV": -7.24, "lower_mark_eV": -9.5, "upper_mark_eV": -3.9}, "P 3p": {"electrons_per_atom": 1.1, "centre_eV": -5.5, "lower_mark_eV": -9.3, "upper_mark_eV": -2.1}, "O 2p": {"electrons_per_atom": 5.0, "centre_eV": -2.84, "lower_mark_eV": -7.3, "upper_mark_eV": -0.5}}, "shares_within_0.3_eV_of_the_valence_band_top_percent": {"O 2p": 97, "the rest": 2}, "shares_within_0.3_eV_of_the_conduction_band_bottom_percent": {"Ga 4s": 30, "H 1s": 9, "O 2p": 8, "P 3p": 2, "Ga 4p": 2, "the rest": 50}, "shares_of_the_highest_filled_state_percent": {"O 2p": 97, "the rest": 2}, "shares_of_the_lowest_empty_state_percent": {"Ga 4s": 30, "H 1s": 10, "O 2p": 6, "P 3p": 1, "the rest": 53}}, "structure": {"cell": {"a": 7.316, "b": 8.697, "c": 12.389, "beta": 113.13}, "sites": [["Ga", "4e", 0.2496, 0.0679, 0.2056], ["H", "4e", 0.2505, 0.6802, 0.8882], ["H", "4e", 0.2253, 0.1373, 0.4443], ["P", "4e", 0.1421, 0.1122, 0.793], ["P", "4e", 0.2086, 0.6181, 0.478], ["P", "4e", 0.3546, 0.1081, 0.6359], ["O", "4e", 0.0121, 0.144, 0.0767], ["O", "4e", 0.0766, 0.5776, 0.7511], ["O", "4e", 0.1976, 0.2207, 0.3134], ["O", "4e", 0.205, 0.0817, 0.508], ["O", "4e", 0.2279, 0.039, 0.7062], ["O", "4e", 0.2587, 0.0275, 0.913], ["O", "4e", 0.3, 0.5828, 0.6063], ["O", "4e", 0.3245, 0.7442, 0.9565], ["O", "4e", 0.4009, 0.2258, 0.1689], ["O", "4e", 0.4669, 0.5069, 0.8383]], "relaxed_in": "r²SCAN", "starting_structure": "a measured one from the Crystallography Open Database"}, "ground_state": {"method": "r²SCAN", "program": "our DFT code", "energy_above_hull_meV_per_atom": 0, "magnetic_order": "none"}, "notes_on_the_results": {"notes": ["The rest of the states lies in shells that aren't named, such as most elements' outer s, or in no orbital, as between the atoms. At the conduction-band bottom it is so large that the named shells are a poor description."]}, "run_times": {"this_property": ["Our DFT code, r²SCAN single point with density of states (64 atoms, 36 k-points, 280-point k-mesh for the density of states): 2.6 min on 16 vCPUs (AMD EPYC)."]}}